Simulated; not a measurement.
{"formula": "Y5PtIn4", "space_group": "P4/mmm", "property": "orbital make-up of the electronic states", "method": {"name": "r²SCAN, with Löwdin's projections of the states", "program": "our DFT code", "known_error": "In our tests on 61 crystals, our DFT code and VASP agreed within 0.05 eV on a centre and 1 point on a share nine times in ten, but another choice of orbitals often changes a share by 10 to 60% of itself, and typically moves a centre by 0.1 eV, or by 0.3 for an early metal's d and 0.7 for a metal's p."}, "notes": ["Our DFT code projects the states on free atoms' orbitals, made orthogonal by Löwdin's method, and our own script averages over energy, so counts and shares are approximate.", "A shell's centre is the mean energy of the middle 80% of its filled states, over all its element's atoms, and its marks are the means around their 10% and 90% points. Its count includes its share of the bonds, so a formally empty shell has one too.", "Energies are from the Fermi level, and states are counted down to −12 eV, or −17 for Y 4d, In 5s and In 5p. A shell may have gaps between its marks, so its centre is a mean and needn't be a level. Weight in a distant band can pull a mark far out, and the centre too.", "Densities of states are of both spins, and are converged to about 5%, except beside narrow peaks and in dips. Those at the Fermi level are averaged over about 0.1 eV, so beside a steep edge they take in its tail.", "The rest of the states lies in shells that aren't named, such as most elements' outer s, or in no orbital, as between the atoms. Most metals' empty p shells aren't projected on, so their neighbours' counts and shares take in part of that weight.", "The d shell of Y is wide enough to take in part of the neighbours' states, so its weight in the filled states and at the Fermi level can be too high.", "These states are calculated without spin–orbit coupling, which would split In 5p and Pt 5d."], "caution": "The crystal's structure or ground state is in some doubt; see the notes after the results.", "values": {"filled_shells": {"Y 4d": {"electrons_per_atom": 2.1, "centre_eV": -2.24, "lower_mark_eV": -5.4, "upper_mark_eV": -0.4}, "Pt 5d": {"electrons_per_atom": 9.0, "centre_eV": -3.56, "lower_mark_eV": -4.3, "upper_mark_eV": -2.3}, "In 5s": {"electrons_per_atom": 1.2, "centre_eV": -5.85, "lower_mark_eV": -7.4, "upper_mark_eV": -3.0}, "In 5p": {"electrons_per_atom": 2.3, "centre_eV": -2.21, "lower_mark_eV": -5.5, "upper_mark_eV": -0.7}}, "states_at_the_fermi_level_per_eV_per_atom": 0.54, "mean_states_per_eV_per_atom_in_ranges_from_the_fermi_level": {"−1.5 to 0 eV": 0.55, "−0.3 to 0 eV": 0.36, "0 to 0.3 eV": 0.76, "0 to 1.5 eV": 0.77}, "shares_at_the_fermi_level_percent": {"Y 4d": 64, "In 5p": 21, "Pt 5d": 4, "In 5s": 3, "the rest": 7}, "states_at_the_fermi_level_per_eV_per_atom_of_its_element": {"Y 4d": 0.69, "Pt 5d": 0.24, "In 5s": 0.045, "In 5p": 0.28}}, "structure": {"cell": {"a": 3.511, "c": 20.637}, "sites": [["Y", "1a", 0, 0, 0], ["Y", "2g", 0, 0, 0.2086], ["Y", "2g", 0, 0, 0.4181], ["Pt", "1d", 0.5, 0.5, 0.5], ["In", "2h", 0.5, 0.5, 0.1042], ["In", "2h", 0.5, 0.5, 0.3116]], "relaxed_in": "r²SCAN", "starting_structure": "a calculated one from the Alexandria database"}, "ground_state": {"method": "r²SCAN", "program": "our DFT code", "energy_above_hull_meV_per_atom": 48, "magnetic_order": "ferrimagnetic", "kind_of_order_is_decided_in_this_method": false}, "notes_on_the_results": {"notes": ["Within 1.5 eV of the Fermi level the density of states, per eV and atom and averaged over about 0.1 eV, is highest (0.98) at the upper end of that range. Within 1.5 eV of the Fermi level it is lowest (0.32) at −0.25 eV.", "The remaining notes are on the crystal's structure and ground state.", "The magnetic order is undecided, since the lowest states are too close to rank with confidence. DFT often gives a metal weak moments that the real one lacks, so this one's may not be real."]}, "run_times": {"this_property": ["Our DFT code, r²SCAN single point with density of states (10 atoms, 300 k-points, 1,444-point k-mesh for the density of states, spin-polarised): 1.7 min on 16 vCPUs (Intel Xeon)."]}}